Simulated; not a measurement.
{"formula": "Ba5Nb4O15", "space_group": "P-3m1", "property": "Raman spectrum", "method": {"name": "harmonic modes at Γ, from force constants, Born charges and Raman tensors by perturbation theory in r²SCAN, with Placzek's formula for a powder's areas at 532 nm and 300 K, off resonance", "program": "The DFT code, with our own scripts for the modes, their symmetries and their areas", "known_error": "In our tests on 40 insulators, half of 110 measured Raman lines were met within 1.4%, and nine in ten within 7%; the line of largest area was the one that is measured strongest in 8 of 10 crystals (whose spectra we took from memory), and no efficiency was set against a measured one."}, "notes": ["Strongest means of largest area. Widths aren't calculated, and a narrow line may stand taller.", "The remaining notes are on the crystal's structure and ground state.", "In a wide-gap oxide of Ti, V, Nb, Ta, Mo or W, the gap in r²SCAN is typically 0 to 15% below the measured edge of absorption, by our tests."], "structure": {"cell": {"a": 5.812, "c": 11.82}, "sites": [["Ba", "1a", 0, 0, 0], ["Ba", "2d", "1/3", "2/3", 0.2084], ["Ba", "2d", "1/3", "2/3", 0.5708], ["Nb", "2c", 0, 0, 0.3169], ["Nb", "2d", "1/3", "2/3", 0.8949], ["O", "3e", 0.5, 0, 0], ["O", "6i", 0.1634, 0.8366, 0.387], ["O", "6i", 0.1697, 0.8303, 0.8082]], "relaxed_in": "r²SCAN", "starting_structure": "a measured one from the Crystallography Open Database"}, "values": {"lines_allowed_by_symmetry": 18, "strongest_line_cm-1": 758, "strongest_line_percent_of_area": 38, "strongest_line_efficiency_1e-9_per_cm_per_sr": 560, "total_efficiency_1e-9_per_cm_per_sr": 1500, "lines": [{"frequency_cm-1": 80, "symmetry": "Eg", "area_percent_of_strongest": 2, "kinetic_energy_and_motion": "Ba 67%, Nb 23%"}, {"frequency_cm-1": 96, "symmetry": "A1g", "area_percent_of_strongest": "<1", "kinetic_energy_and_motion": "Ba 98%"}, {"frequency_cm-1": 107, "symmetry": "Eg", "area_percent_of_strongest": 6, "kinetic_energy_and_motion": "Ba 97%"}, {"frequency_cm-1": 113, "symmetry": "A1g", "area_percent_of_strongest": 28, "kinetic_energy_and_motion": "Ba 98%"}, {"frequency_cm-1": 153, "symmetry": "Eg", "area_percent_of_strongest": 6, "kinetic_energy_and_motion": "Nb 41%, Ba 34%, O 25%"}, {"frequency_cm-1": 168, "symmetry": "Eg", "area_percent_of_strongest": 2, "kinetic_energy_and_motion": "O 80%, Nb 20%"}, {"frequency_cm-1": 168, "symmetry": "A1g", "area_percent_of_strongest": "<1", "kinetic_energy_and_motion": "Nb 76%, O 22%"}, {"frequency_cm-1": 234, "symmetry": "Eg", "area_percent_of_strongest": 2, "kinetic_energy_and_motion": "O 85%"}, {"frequency_cm-1": 281, "symmetry": "A1g", "area_percent_of_strongest": "<1", "kinetic_energy_and_motion": "Nb 87%"}, {"frequency_cm-1": 303, "symmetry": "Eg", "area_percent_of_strongest": 44, "kinetic_energy_and_motion": "O 81%, Nb 19%"}, {"frequency_cm-1": 318, "symmetry": "Eg", "area_percent_of_strongest": 13, "kinetic_energy_and_motion": "Nb 51%, O 48%"}, {"frequency_cm-1": 382, "symmetry": "Eg", "area_percent_of_strongest": "<1", "kinetic_energy_and_motion": "O 93%"}, {"frequency_cm-1": 421, "symmetry": "A1g", "area_percent_of_strongest": "<1", "kinetic_energy_and_motion": "O 91%"}, {"frequency_cm-1": 437, "symmetry": "A1g", "area_percent_of_strongest": 6, "kinetic_energy_and_motion": "O 85%"}, {"frequency_cm-1": 539, "symmetry": "Eg", "area_percent_of_strongest": 23, "kinetic_energy_and_motion": "O 94%; stretches Nb–O"}, {"frequency_cm-1": 683, "symmetry": "Eg", "area_percent_of_strongest": 5, "kinetic_energy_and_motion": "O 83%, Nb 17%; stretches Nb–O"}, {"frequency_cm-1": 758, "symmetry": "A1g", "area_percent_of_strongest": 100, "kinetic_energy_and_motion": "O 92%; stretches Nb–O"}, {"frequency_cm-1": 849, "symmetry": "A1g", "area_percent_of_strongest": 26, "kinetic_energy_and_motion": "O 95%; stretches Nb–O"}], "optical_modes_by_where_symmetry_allows_them": {"Raman": "8A1g + 10Eg", "infrared": "10A2u + 13Eu", "neither Raman nor infrared": "3A1u + 2A2g"}, "mean_electronic_permittivity": 4.64}, "ground_state": {"method": "r²SCAN", "program": "dft", "energy_above_hull_meV_per_atom": 0, "magnetic_order": "none"}, "notes_on_the_results": {"notes": ["A separate calculation of its harmonic spectrum, by frozen waves, found no imaginary mode at its own wavevectors."]}, "run_times": {"this_property": ["r²SCAN DFPT Γ-point phonons, permittivity and Born charges with their ground state (24 atoms, 36 k-points, 36-point k-mesh for the density and further k-points of its own for the field's response): 50 s on 16 vCPUs (AMD EPYC).", "r²SCAN DFPT Γ-point phonons with their ground state (24 atoms, 144 k-points): 81 s on 16 vCPUs (AMD EPYC).", "r²SCAN DFPT Raman tensors and χ⁽²⁾ with their ground state (24 atoms, 18 k-points, 32-point k-mesh for the density and further k-points of its own for the field's response): 2.0 min on 16 vCPUs (AMD EPYC).", "Together these used 67 vCPU-minutes."]}}